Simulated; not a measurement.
{"series": "on α-cristobalite SiO₂(101) with 4.9 single silanols per nm²: first GaEt₃ binds at O–H and loses Et as C₂H₆; and in this step the radical R takes a hydrogen from the grafted group's Et", "what_changes": "the radical R", "about": "These values are gathered from the members' own records, and the series may have further members that aren't given here. A pair of members is compared in the methods that have both. The methods disagree on it if two put it in opposite orders, each by more than any stated margin, and it's otherwise too close to tell if one is within that margin. Signs are counted likewise. A percentage is null where the mean size is within the margin. Agreement between methods doesn't show that they're right.", "quantities": [{"quantity": "the barrier from the lowest earlier minimum on the surface to the saddle, in eV", "methods_and_checks": ["Plane-wave PAW DFT on slabs in VASP 6.6.1, with no zero-point terms. A learned potential proposed the structures, r²SCAN+rVV10 converged them, and any other method is a single point on those. This sort of step hasn't been checked against measurements. Where 17 of our saddles' energies from the gas were set against experiments, mostly for small molecules on silicon and metals, r²SCAN+rVV10 was off by 0.38 eV on average (70% of their mean size), and too low in 16. On the same structures the error was 0.30 eV (55%) in rev-vdW-DF2, 0.28 eV (51%) in RPBE. These checks, and any counts of repeated searches, are from calculations in our DFT code, another code. On our DFT code's structures for 81 cases, VASP's barriers and energies differed from that code's by a mean 0.016 eV in r²SCAN+rVV10 (1.4% of their mean size), by 0.009 eV or less in HSE06-D3(BJ) and RPBE (under 1%), and by 0.031 eV in rev-vdW-DF2 (3%). In the 38 quickest of 64 cases that were repeated whole, r²SCAN+rVV10's values differed by a median 0.013 eV (1%). But three of those searches ended with another path or site, and had values up to fourfold, or 1.5 eV, apart. RPBE has no dispersion term, so can put a state that dispersion binds, as it does a large adsorbed molecule, far too high. The methods' agreement is therefore also counted without it."], "members": [{"member": "H", "note": "Its radical was aimed by rule, with no wider search.", "r²SCAN+rVV10": 0.1, "HSE06-D3(BJ)": 0.19, "rev-vdW-DF2": 0.03, "RPBE": 0.07}, {"member": "NH₂", "note": "Its own record lists a doubt. Its radical was aimed by rule, with no wider search. It takes a hydrogen bond from an OH at the path's start and at its top saddle.", "r²SCAN+rVV10": 0.15, "HSE06-D3(BJ)": 0.21, "rev-vdW-DF2": -0.02, "RPBE": 0.02}, {"member": "O", "note": "No path was found."}, {"member": "OH", "note": "A path with no barrier was found."}], "agreement": {"margin": 0.03, "all methods but RPBE": {"on_each_member's_sign": {"agree": 0, "disagree": 0, "too_close_to_tell": 2}, "on_each_pair's_order": {"agree": 0, "disagree": 1}}, "all methods": {"on_each_member's_sign": {"agree": 0, "disagree": 0, "too_close_to_tell": 2}, "on_each_pair's_order": {"agree": 0, "disagree": 1}}, "HSE06-D3(BJ) against r²SCAN+rVV10": {"on_each_member's_sign": {"agree": 2, "disagree": 0}, "on_each_pair's_order": {"agree": 0, "disagree": 0, "too_close_to_tell": 1}, "mean_difference": 0.075, "mean_absolute_difference_as_percent_of_the_mean_size": 60.0, "mean_absolute_difference_in_changes_between_members_as_percent_of_their_mean_size": 60.0}, "rev-vdW-DF2 against r²SCAN+rVV10": {"on_each_member's_sign": {"agree": 0, "disagree": 0, "too_close_to_tell": 2}, "on_each_pair's_order": {"agree": 0, "disagree": 1}, "mean_difference": -0.12, "mean_absolute_difference_as_percent_of_the_mean_size": 96.0, "mean_absolute_difference_in_changes_between_members_as_percent_of_their_mean_size": 200.0}, "RPBE against r²SCAN+rVV10": {"on_each_member's_sign": {"agree": 1, "disagree": 0, "too_close_to_tell": 1}, "on_each_pair's_order": {"agree": 0, "disagree": 1}, "mean_difference": -0.08, "mean_absolute_difference_as_percent_of_the_mean_size": 64.0, "mean_absolute_difference_in_changes_between_members_as_percent_of_their_mean_size": 200.0}}}, {"quantity": "the largest rise on the whole way from the reactants to the products, any desorption included, in eV", "methods_and_checks": ["Plane-wave PAW DFT on slabs in VASP 6.6.1, with no zero-point terms. A learned potential proposed the structures, r²SCAN+rVV10 converged them, and any other method is a single point on those. This sort of step hasn't been checked against measurements. Where 17 of our saddles' energies from the gas were set against experiments, mostly for small molecules on silicon and metals, r²SCAN+rVV10 was off by 0.38 eV on average (70% of their mean size), and too low in 16. On the same structures the error was 0.30 eV (55%) in rev-vdW-DF2, 0.28 eV (51%) in RPBE. These checks, and any counts of repeated searches, are from calculations in our DFT code, another code. On our DFT code's structures for 81 cases, VASP's barriers and energies differed from that code's by a mean 0.016 eV in r²SCAN+rVV10 (1.4% of their mean size), by 0.009 eV or less in HSE06-D3(BJ) and RPBE (under 1%), and by 0.031 eV in rev-vdW-DF2 (3%). In the 38 quickest of 64 cases that were repeated whole, r²SCAN+rVV10's values differed by a median 0.013 eV (1%). But three of those searches ended with another path or site, and had values up to fourfold, or 1.5 eV, apart. RPBE has no dispersion term, so can put a state that dispersion binds, as it does a large adsorbed molecule, far too high. The methods' agreement is therefore also counted without it."], "members": [{"member": "H", "note": "Its radical was aimed by rule, with no wider search.", "r²SCAN+rVV10": 0.1, "HSE06-D3(BJ)": 0.22, "rev-vdW-DF2": 0.03, "RPBE": 0.16}, {"member": "NH₂", "note": "Its own record lists a doubt. Its radical was aimed by rule, with no wider search. It takes a hydrogen bond from an OH at the path's start and at its top saddle.", "r²SCAN+rVV10": 0.69, "HSE06-D3(BJ)": 0.67, "rev-vdW-DF2": 0.67, "RPBE": 0.33}, {"member": "O", "note": "No path was found."}, {"member": "OH", "note": "No saddle was found. Its radical was aimed by rule, with no wider search.", "r²SCAN+rVV10": 0.58, "HSE06-D3(BJ)": 0.55, "rev-vdW-DF2": 0.56, "RPBE": 0.31}], "agreement": {"margin": 0.03, "all methods but RPBE": {"on_each_member's_sign": {"agree": 2, "disagree": 0, "too_close_to_tell": 1}, "on_each_pair's_order": {"agree": 3, "disagree": 0}}, "all methods": {"on_each_member's_sign": {"agree": 2, "disagree": 0, "too_close_to_tell": 1}, "on_each_pair's_order": {"agree": 2, "disagree": 0, "too_close_to_tell": 1}}, "HSE06-D3(BJ) against r²SCAN+rVV10": {"on_each_member's_sign": {"agree": 3, "disagree": 0}, "on_each_pair's_order": {"agree": 3, "disagree": 0}, "mean_difference": 0.0233, "mean_absolute_difference_as_percent_of_the_mean_size": 12.4, "mean_absolute_difference_in_changes_between_members_as_percent_of_their_mean_size": 25.4}, "rev-vdW-DF2 against r²SCAN+rVV10": {"on_each_member's_sign": {"agree": 2, "disagree": 0, "too_close_to_tell": 1}, "on_each_pair's_order": {"agree": 3, "disagree": 0}, "mean_difference": -0.0367, "mean_absolute_difference_as_percent_of_the_mean_size": 8.0, "mean_absolute_difference_in_changes_between_members_as_percent_of_their_mean_size": 8.5}, "RPBE against r²SCAN+rVV10": {"on_each_member's_sign": {"agree": 3, "disagree": 0}, "on_each_pair's_order": {"agree": 2, "disagree": 0, "too_close_to_tell": 1}, "mean_difference": -0.19, "mean_absolute_difference_as_percent_of_the_mean_size": 50.4, "mean_absolute_difference_in_changes_between_members_as_percent_of_their_mean_size": 71.2}}}, {"quantity": "the saddle's energy from the gas, in eV", "methods_and_checks": ["Plane-wave PAW DFT on slabs in VASP 6.6.1, with no zero-point terms. A learned potential proposed the structures, r²SCAN+rVV10 converged them, and any other method is a single point on those. This sort of step hasn't been checked against measurements. Where 17 of our saddles' energies from the gas were set against experiments, mostly for small molecules on silicon and metals, r²SCAN+rVV10 was off by 0.38 eV on average (70% of their mean size), and too low in 16. On the same structures the error was 0.30 eV (55%) in rev-vdW-DF2, 0.28 eV (51%) in RPBE. These checks, and any counts of repeated searches, are from calculations in our DFT code, another code. On our DFT code's structures for 81 cases, VASP's barriers and energies differed from that code's by a mean 0.016 eV in r²SCAN+rVV10 (1.4% of their mean size), by 0.009 eV or less in HSE06-D3(BJ) and RPBE (under 1%), and by 0.031 eV in rev-vdW-DF2 (3%). In the 38 quickest of 64 cases that were repeated whole, r²SCAN+rVV10's values differed by a median 0.013 eV (1%). But three of those searches ended with another path or site, and had values up to fourfold, or 1.5 eV, apart. RPBE has no dispersion term, so can put a state that dispersion binds, as it does a large adsorbed molecule, far too high. The methods' agreement is therefore also counted without it."], "members": [{"member": "H", "note": "Its radical was aimed by rule, with no wider search.", "r²SCAN+rVV10": 0.07, "HSE06-D3(BJ)": 0.22, "rev-vdW-DF2": 0.01, "RPBE": 0.16}, {"member": "NH₂", "note": "Its own record lists a doubt. Its radical was aimed by rule, with no wider search. It takes a hydrogen bond from an OH at the path's start and at its top saddle.", "r²SCAN+rVV10": -0.41, "HSE06-D3(BJ)": -0.32, "rev-vdW-DF2": -0.55, "RPBE": -0.21}, {"member": "O", "note": "No path was found."}, {"member": "OH", "note": "A path with no barrier was found."}], "agreement": {"margin": 0.03, "all methods but RPBE": {"on_each_member's_sign": {"agree": 1, "disagree": 0, "too_close_to_tell": 1}, "on_each_pair's_order": {"agree": 1, "disagree": 0}}, "all methods": {"on_each_member's_sign": {"agree": 1, "disagree": 0, "too_close_to_tell": 1}, "on_each_pair's_order": {"agree": 1, "disagree": 0}}, "HSE06-D3(BJ) against r²SCAN+rVV10": {"on_each_member's_sign": {"agree": 2, "disagree": 0}, "on_each_pair's_order": {"agree": 1, "disagree": 0}, "mean_difference": 0.12, "mean_absolute_difference_as_percent_of_the_mean_size": 50.0, "mean_absolute_difference_in_changes_between_members_as_percent_of_their_mean_size": 12.5}, "rev-vdW-DF2 against r²SCAN+rVV10": {"on_each_member's_sign": {"agree": 1, "disagree": 0, "too_close_to_tell": 1}, "on_each_pair's_order": {"agree": 1, "disagree": 0}, "mean_difference": -0.1, "mean_absolute_difference_as_percent_of_the_mean_size": 41.7, "mean_absolute_difference_in_changes_between_members_as_percent_of_their_mean_size": 16.7}, "RPBE against r²SCAN+rVV10": {"on_each_member's_sign": {"agree": 2, "disagree": 0}, "on_each_pair's_order": {"agree": 1, "disagree": 0}, "mean_difference": 0.145, "mean_absolute_difference_as_percent_of_the_mean_size": 60.4, "mean_absolute_difference_in_changes_between_members_as_percent_of_their_mean_size": 22.9}}}, {"quantity": "the adsorption energy, in eV", "methods_and_checks": ["Plane-wave PAW DFT on slabs in VASP 6.6.1, with no zero-point terms. A learned potential proposed the structures, r²SCAN+rVV10 converged them, and any other method is a single point on those. This sort of step hasn't been checked against measurements. Where 17 of our saddles' energies from the gas were set against experiments, mostly for small molecules on silicon and metals, r²SCAN+rVV10 was off by 0.38 eV on average (70% of their mean size), and too low in 16. On the same structures the error was 0.30 eV (55%) in rev-vdW-DF2, 0.28 eV (51%) in RPBE. These checks, and any counts of repeated searches, are from calculations in our DFT code, another code. On our DFT code's structures for 81 cases, VASP's barriers and energies differed from that code's by a mean 0.016 eV in r²SCAN+rVV10 (1.4% of their mean size), by 0.009 eV or less in HSE06-D3(BJ) and RPBE (under 1%), and by 0.031 eV in rev-vdW-DF2 (3%). In the 38 quickest of 64 cases that were repeated whole, r²SCAN+rVV10's values differed by a median 0.013 eV (1%). But three of those searches ended with another path or site, and had values up to fourfold, or 1.5 eV, apart. RPBE has no dispersion term, so can put a state that dispersion binds, as it does a large adsorbed molecule, far too high. The methods' agreement is therefore also counted without it."], "members": [{"member": "H", "note": "Its radical was aimed by rule, with no wider search.", "r²SCAN+rVV10": -0.03, "HSE06-D3(BJ)": 0.03, "rev-vdW-DF2": -0.02, "RPBE": 0.09}, {"member": "NH₂", "note": "Its own record lists a doubt. Its radical was aimed by rule, with no wider search. It takes a hydrogen bond from an OH at the path's start and at its top saddle.", "r²SCAN+rVV10": -0.56, "HSE06-D3(BJ)": -0.53, "rev-vdW-DF2": -0.53, "RPBE": -0.23}], "agreement": {"margin": 0.03, "all methods but RPBE": {"on_each_member's_sign": {"agree": 1, "disagree": 0, "too_close_to_tell": 1}, "on_each_pair's_order": {"agree": 1, "disagree": 0}}, "all methods": {"on_each_member's_sign": {"agree": 1, "disagree": 0, "too_close_to_tell": 1}, "on_each_pair's_order": {"agree": 1, "disagree": 0}}, "HSE06-D3(BJ) against r²SCAN+rVV10": {"on_each_member's_sign": {"agree": 1, "disagree": 0, "too_close_to_tell": 1}, "on_each_pair's_order": {"agree": 1, "disagree": 0}, "mean_difference": 0.045, "mean_absolute_difference_as_percent_of_the_mean_size": 15.3, "mean_absolute_difference_in_changes_between_members_as_percent_of_their_mean_size": 5.7}, "rev-vdW-DF2 against r²SCAN+rVV10": {"on_each_member's_sign": {"agree": 1, "disagree": 0, "too_close_to_tell": 1}, "on_each_pair's_order": {"agree": 1, "disagree": 0}, "mean_difference": 0.02, "mean_absolute_difference_as_percent_of_the_mean_size": 6.8, "mean_absolute_difference_in_changes_between_members_as_percent_of_their_mean_size": 3.8}, "RPBE against r²SCAN+rVV10": {"on_each_member's_sign": {"agree": 1, "disagree": 0, "too_close_to_tell": 1}, "on_each_pair's_order": {"agree": 1, "disagree": 0}, "mean_difference": 0.225, "mean_absolute_difference_as_percent_of_the_mean_size": 76.3, "mean_absolute_difference_in_changes_between_members_as_percent_of_their_mean_size": 39.6}}}, {"quantity": "the reaction energy, in eV", "methods_and_checks": ["Plane-wave PAW DFT on slabs in VASP 6.6.1, with no zero-point terms. A learned potential proposed the structures, r²SCAN+rVV10 converged them, and any other method is a single point on those. This sort of step hasn't been checked against measurements. Where 17 of our saddles' energies from the gas were set against experiments, mostly for small molecules on silicon and metals, r²SCAN+rVV10 was off by 0.38 eV on average (70% of their mean size), and too low in 16. On the same structures the error was 0.30 eV (55%) in rev-vdW-DF2, 0.28 eV (51%) in RPBE. These checks, and any counts of repeated searches, are from calculations in our DFT code, another code. On our DFT code's structures for 81 cases, VASP's barriers and energies differed from that code's by a mean 0.016 eV in r²SCAN+rVV10 (1.4% of their mean size), by 0.009 eV or less in HSE06-D3(BJ) and RPBE (under 1%), and by 0.031 eV in rev-vdW-DF2 (3%). In the 38 quickest of 64 cases that were repeated whole, r²SCAN+rVV10's values differed by a median 0.013 eV (1%). But three of those searches ended with another path or site, and had values up to fourfold, or 1.5 eV, apart. RPBE has no dispersion term, so can put a state that dispersion binds, as it does a large adsorbed molecule, far too high. The methods' agreement is therefore also counted without it."], "members": [{"member": "H", "note": "Its radical was aimed by rule, with no wider search.", "r²SCAN+rVV10": -0.4, "HSE06-D3(BJ)": -0.19, "rev-vdW-DF2": -0.43, "RPBE": -0.36}, {"member": "NH₂", "note": "Its own record lists a doubt. Its radical was aimed by rule, with no wider search. It takes a hydrogen bond from an OH at the path's start and at its top saddle.", "r²SCAN+rVV10": -0.54, "HSE06-D3(BJ)": -0.53, "rev-vdW-DF2": -0.61, "RPBE": -0.62}, {"member": "O", "r²SCAN+rVV10": -0.44, "HSE06-D3(BJ)": -0.26, "rev-vdW-DF2": -0.43, "RPBE": -0.54}, {"member": "OH", "note": "Its radical was aimed by rule, with no wider search.", "r²SCAN+rVV10": -1.0, "HSE06-D3(BJ)": -0.94, "rev-vdW-DF2": -1.11, "RPBE": -1.09}], "agreement": {"margin": 0.03, "all methods but RPBE": {"on_each_member's_sign": {"agree": 4, "disagree": 0}, "on_each_pair's_order": {"agree": 5, "disagree": 0, "too_close_to_tell": 1}}, "all methods": {"on_each_member's_sign": {"agree": 4, "disagree": 0}, "on_each_pair's_order": {"agree": 5, "disagree": 0, "too_close_to_tell": 1}}, "HSE06-D3(BJ) against r²SCAN+rVV10": {"on_each_member's_sign": {"agree": 4, "disagree": 0}, "on_each_pair's_order": {"agree": 6, "disagree": 0}, "mean_difference": 0.115, "mean_absolute_difference_as_percent_of_the_mean_size": 19.3, "mean_absolute_difference_in_changes_between_members_as_percent_of_their_mean_size": 37.9}, "rev-vdW-DF2 against r²SCAN+rVV10": {"on_each_member's_sign": {"agree": 4, "disagree": 0}, "on_each_pair's_order": {"agree": 5, "disagree": 0, "too_close_to_tell": 1}, "mean_difference": -0.05, "mean_absolute_difference_as_percent_of_the_mean_size": 9.2, "mean_absolute_difference_in_changes_between_members_as_percent_of_their_mean_size": 21.1}, "RPBE against r²SCAN+rVV10": {"on_each_member's_sign": {"agree": 4, "disagree": 0}, "on_each_pair's_order": {"agree": 6, "disagree": 0}, "mean_difference": -0.0575, "mean_absolute_difference_as_percent_of_the_mean_size": 13.0, "mean_absolute_difference_in_changes_between_members_as_percent_of_their_mean_size": 22.6}}}]}